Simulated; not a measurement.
{"formula": "NaCrTiS4", "space_group": "Cm", "property": "magnetocrystalline anisotropy and orbital moments", "method": {"name": "r²SCAN with spin–orbit coupling, in the projected form, by second variation", "program": "dft", "known_error": "On insulators with first-row d³ or high-spin d⁵ ions in our tests, it missed the measured anisotropy by up to 0.35 meV per magnetic atom. On eight of those in the DFT code, second variation missed by up to 0.13 meV, which was half of that crystal's measured value, and gave the wrong sign for one with a tiny anisotropy. r²SCAN has no unique form for spins that can tilt. On 60 random magnets with small cells, in the DFT code but with older PAW data and coarser k-meshes, the spin–orbit part in its multicollinear form, which we trust less, differed from the projected form's by a median of 21%, and had the other sign for 6. In the projected form, second variation came within 10% of self-consistent runs for 56 of the 58 of those that had both."}, "notes": ["The anisotropy is for 0 K, and includes the dipolar energy. We haven't tested the orbital moments against measurements.", "An element's sites are numbered as they come in the structure.", "The remaining notes are on the crystal's structure and ground state.", "r²SCAN can choose the wrong magnetic order, or give one to a crystal that really has none."], "caution": "Some of these results are doubtful; see the notes after them.", "values": {"anisotropy_constant_MJ_per_m3": 0.0056, "anisotropy_energy_meV_per_magnetic_atom": 0.005, "easy_axis": "b", "hard_axis": "[0.13 0 1]", "direction_is_clear_of_the_known_error": false, "orbital_moments_μB": {"spins along b": {"Cr": -0.014}, "spins along [1 0 −0.44]": {"Cr": -0.017}}}, "structure": {"cell": {"a": 13.857, "b": 3.499, "c": 5.927, "beta": 97}, "sites": [["Na", "2a", 0, 0, 0], ["Cr", "2a", 0.2509, 0, 0.1139], ["Ti", "2a", 0.7503, 0, 0.5927], ["S", "2a", 0.1482, 0, 0.4147], ["S", "2a", 0.3489, 0, 0.8051], ["S", "2a", 0.6542, 0, 0.9195], ["S", "2a", 0.8519, 0, 0.3023]], "relaxed_in": "r²SCAN", "starting_structure": "a calculated one, made by putting other elements into a structure from the Materials Project or the Crystallography Open Database and relaxing it with the learned potential PET-OMat"}, "ground_state": {"method": "r²SCAN", "program": "dft", "energy_above_hull_meV_per_atom": 0, "magnetic_order": "antiferromagnetic"}, "notes_on_the_results": {"notes": ["In the calculated order, spins are parallel out to 3.50 Å, and opposed in all of the Cr–Cr pairs at 5.93 Å and in all at 6.88 Å. The real crystal's pattern can be another.", "Spin–orbit coupling is added to the collinear state by second variation. In r²SCAN the spin moments within atomic spheres are Cr ±2.68, S3 ±0.04, S4 ±0.03 μB. Without spin–orbit coupling, and on a rough k-mesh, the gap is about 0.6 eV.", "The easiest direction comes out as b. Spins along [1 0 −0.44] cost 0.0050 meV per magnetic atom more, and along [0.13 0 1], the hardest, 0.0368. The barrier between the first two is K = 0.0056 MJ/m³, to within about 0.0001 from the k-points and their smearing. K is less than semilocal functionals usually miss by in an insulator, so which direction is easier isn't settled.", "In meV per magnetic atom, the energy along [1 0 −0.44] less that along b is made of −0.0307 from spin–orbit coupling in second variation and +0.0357 from the dipolar fields between the atoms (without a sample's shape). Half the change in each element's spin–orbit energy is Na +0.0000, Cr −0.0338, Ti +0.0017, S +0.0013. That splits what two elements cause together equally between them, and would add up to the first part if second order were exact.", "Orbital moments are means over a site's atoms, projected on orthogonalised (Löwdin) atomic orbitals, in second variation, and positive where parallel to the atom's spin.", "The dipolar part is summed over the spin density of the run without spin–orbit coupling. It leaves out each atom's field on itself, taking an atom to be all the points that lie nearest to it. With touching spheres as the atoms, it would be +0.0347 meV per magnetic atom, in place of +0.0357.", "In its projected form, r²SCAN sees the spin density only along the direction that is being tested, so a tilt of the spins away from that direction has no exchange field.", "The finest k-mesh has 480 points, with a smearing of 0.05 eV. The directions are compared by their free energies at that smearing. The PAW data and the cutoff, of 528 eV, are the defaults of the DFT code.", "The remaining notes are on the crystal's structure and ground state.", "Without a U, the gap in r²SCAN of a compound with moments on an open d shell can be several times too narrow."]}, "run_times": {"this_property": ["r²SCAN single point (14 atoms, 60 k-points, spin-polarised): 22 s on 4 vCPUs (Intel Xeon).", "NumPy and SciPy, dipolar sum over the spin density: 7 s on 4 vCPUs (Intel Xeon).", "r²SCAN single point with force-theorem magnetic anisotropy, continued from the converged state, 2 runs (14 atoms, 60 k-points, spin-polarised): 59 s and 3.6 min (480-point k-mesh for the non-self-consistent bands) on 4 vCPUs (Intel Xeon).", "Together these used 20 vCPU-minutes."]}}